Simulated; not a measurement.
{"reaction": "Rh(MeCp)(chd) + NH3 → Rh(NH2)(chd) + MeCpH", "what": "Exchange of MeCp in (1,3-cyclohexadiene)(methylcyclopentadienyl)rhodium with NH3, in the gas", "ligands": {"MeCp": "methylcyclopentadienyl", "chd": "1,3-cyclohexadiene", "NH2": "amido"}, "about": "Each species is calculated as one uncharged molecule in vacuum, in its lowest form found, whatever its form in a real solid, liquid or vapour. Molecules are chosen to fill series, and some have never been made.", "series": ["Exchange of MeCp in M(MeCp)(chd) with NH3, in the gas", "Exchange of X in Rh(chd)X with NH3, in the gas"], "method": {"program": "The DFT code, in Gaussian basis sets, with all electrons and scalar relativity (X2C).", "structures": "Shapes, conformers and spins were searched with the learned potential OrbMol-v2. The lowest few of each spin were then relaxed in PBE0-D3(BJ), which also gave the harmonic vibrations. That used x2c-TZVPPall on C and H, and the energies' basis on other atoms.", "energies": "Single points on those structures, each with a search for lower electronic states, in x2c-TZVPPall (quadruple zeta from K on) with added diffuse functions, and with no counterpoise correction. Open shells are unrestricted, and so is a singlet where that lowers it. Each species has the spin that is lowest in ωB97M-V, which is the main method. ωB97M(2) is a double hybrid. Its second-order term can fail badly for a partly filled d shell, above all in the first row.", "CCSD(T)": "On restricted Hartree–Fock orbitals, in x2c-TZVPPall, plus MP2's change on going to x2c-QZVPPall with added diffuse functions. Hf to Hg instead have cc-pwCVTZ-PP and cc-pwCVQZ-PP, with core potentials. The valence is correlated, with any shells just under it, and the rest is frozen. It isn't extrapolated to a complete basis.", "thermal_terms": "An ideal gas at 1 bar, of rigid rotors with PBE0-D3(BJ)'s unscaled harmonic vibrations. The entropy of modes under about 100 cm⁻¹ is damped by Grimme's formula. Only one conformer counts, so entropies and free energies of floppy molecules are rough. All the methods share these terms, and the spin–orbit shift.", "charges_and_bond_orders": "Intrinsic charges and spin populations come from the DFT code's own form of intrinsic atomic orbitals, and bond orders are Wiberg–Mayer indices in similar orbitals.", "spin_orbit_coupling": "Its shift is that of self-consistent two-component PBE0, in a triple-zeta basis with spin–orbit core potentials on heavy atoms. A light degenerate radical has its first-order lowering instead, and a free F, Cl or Br atom has its hydride's shift plus that lowering (an atom's from the DFT code's built-in PBE atom)."}, "check_against_measurements": "This reaction counts as unchecked, as the check had too few cases like it. On 30 measured exchange enthalpies (nearly all the mean, per ligand, of replacing all of a centre's halides, methyls or hydrides with HF or water), ωB97M-V is off by a mean of 5 kJ/mol (11%), and passes the marks that were set beforehand.", "check_of_the_search": "Of 139 random reactions that were searched again, with 2.5 times the effort and other random starts, 0 of 263 species and 2 of 32 saddles came out over 4 kJ/mol lower. The largest fall in a barrier was 41 kJ/mol (13%). The reaction enthalpies moved by a mean of 0.1 kJ/mol (0.04%). That leaves out 1 whose repeat hadn't ended.", "products_less_reactants": {"enthalpy_at_298_K_kJ_per_mol": {"ωB97M-V": 206.5, "PBE0-D3(BJ)": 199.1, "r²SCAN-D4": 190.8, "ωB97M(2)": 225.7, "CCSD(T)": 209.3}, "agreement": "The 5 values agree on its sign. They span 35 kJ/mol, or 17% of ωB97M-V's.", "its_parts_kJ_per_mol": {"ωB97M-V electronic energy": 210.6, "spin–orbit shift": -0.1, "PBE0-D3(BJ) zero-point energy": -1.9, "heating to 298 K": -2.1}, "PBE0-D3(BJ)_entropy_at_298_K_J_per_mol_K": 47, "ωB97M-V_Gibbs_energy_at_1_bar_kJ_per_mol": {"298 K": 193, "500 K": 182, "700 K": 172}, "D3(BJ)_dispersion's_part_of_PBE0's_value_kJ_per_mol": 14.3}, "barrier": {"path": "One step, in the reactant's spin, in which one molecule of the co-reactant binds to the centre, and passes a hydrogen to the leaving ligand's donor atom. No other mechanism was searched, and one may be faster. Any complex of the two reactants isn't calculated here. Where a Lewis acid meets a base such as NH3 or H2O, the barrier from their complex can be higher by 100 kJ/mol or more.", "search": "It's the lowest found in 24 tries with the learned potential OrbMol-v2, refined in PBE0-D3(BJ). It was followed downhill to both sides in PBE0-D3(BJ) too.", "check_against_measurements": "This kind of step is unchecked, as the check had no such case. A check on 9 measured activation energies (of β-hydride elimination from alkyls of B, Al and Ga, and of the decay of SiH4, Si2H6 and GeH4) missed its marks, as only 5 gave a saddle in PBE0. With ωB97M-V added for such saddles, 9 of the same cases give one, and ωB97M-V is off by a mean of 10 kJ/mol (6.3%), and most on Si2H6, whose saddle lies under its products. Its changes between like molecules are 83% off, and too few are clear for a verdict.", "notes": ["In enthalpy the saddle lies below the separate products, so parting those takes more than this barrier."], "from_the_separate_reactants_to_the_saddle_without_tunnelling": {"enthalpy_at_298_K_kJ_per_mol": {"ωB97M-V": 169.9, "PBE0-D3(BJ)": 149.0, "r²SCAN-D4": 131.2, "ωB97M(2)": 175.2, "CCSD(T)": 168.7}, "agreement": "The 5 values agree on its sign. They span 44 kJ/mol, or 26% of ωB97M-V's.", "its_parts_kJ_per_mol": {"ωB97M-V electronic energy": 179.8, "spin–orbit shift": -0.1, "PBE0-D3(BJ) zero-point energy": -5.9, "heating to 298 K": -3.9}, "PBE0-D3(BJ)_entropy_at_298_K_J_per_mol_K": -151, "ωB97M-V_Gibbs_energy_at_1_bar_kJ_per_mol": {"298 K": 215, "500 K": 247, "700 K": 278}, "D3(BJ)_dispersion's_part_of_PBE0's_value_kJ_per_mol": -11.4}, "saddle_in_PBE0-D3(BJ)": {"imaginary_wavenumber_cm⁻¹": 944, "breaking": [{"bond": "N–H", "length_Å": 1.451, "order": 0.33}, {"bond": "Rh–C", "length_Å": 3.077, "order": 0.03}], "forming": [{"bond": "C–H", "length_Å": 1.27, "order": 0.53}, {"bond": "Rh–N", "length_Å": 2.055, "order": 0.51}], "moving_hydrogen's_intrinsic_charge_e": 0.24, "centre's_intrinsic_charge_e": 0.61, "atoms_Å": "Rh 0.000 0.000 0.000; C 1.105 -2.781 0.717; C 0.580 -2.708 2.069; C 1.361 -3.066 3.282; C -0.655 -2.123 2.037; C -1.043 -1.896 0.672; C 0.015 -2.312 -0.150; H 1.745 -3.602 0.407; H 2.246 -2.428 3.380; H 1.719 -4.098 3.235; H 0.764 -2.953 4.188; H -1.248 -1.859 2.903; H -2.060 -1.722 0.350; H -0.060 -2.521 -1.209; C -1.105 1.313 -2.364; C 0.009 2.259 -1.900; C 0.286 2.103 -0.427; C -0.745 1.899 0.502; C -1.813 1.047 0.075; C -1.648 0.504 -1.216; H -1.925 1.870 -2.832; H -0.730 0.627 -3.126; H 0.929 2.066 -2.454; H -0.258 3.302 -2.107; H 1.190 2.580 -0.064; H -0.673 2.219 1.534; H -2.586 0.731 0.761; H -2.312 -0.309 -1.496; N 2.005 -0.374 0.250; H 1.832 -1.739 0.712; H 2.551 0.390 0.635; H 2.433 -0.606 -0.641"}}, "rates": {"method": "Transition-state theory for this one path, with no tunnelling or recrossing, for a free precursor molecule in 100 Pa of the co-reactant. It's capped where the step or its reverse would outrun the collisions of hard spheres 5 Å across. Where the two bind by over about 90 kJ/mol, most of the precursor can be held as their complex, and reacts more slowly than this. It's the forward rate alone, in the high-pressure limit, so a small molecule at a reactor's pressure can be far slower, and a surface far faster. The rates aren't checked against measurements, and an error of 10 kJ/mol changes one 8-fold at 300 °C. The methods share their entropies, whose error can be tenfold too, and isn't in the spread.", "200 °C": {"log10_of_the_rate_per_s": {"ωB97M-V": -16.8, "PBE0-D3(BJ)": -14.5, "r²SCAN-D4": -12.5, "ωB97M(2)": -17.4, "CCSD(T)": -16.7}, "spread_across_methods_in_powers_of_ten": 4.9, "in_ωB97M-V": {"set_by": "the saddle", "ΔH_kJ_per_mol": 170, "log10_of_the_prefactor_of_exp(−ΔH/RT)_per_s": 2.0}}, "300 °C": {"log10_of_the_rate_per_s": {"ωB97M-V": -13.5, "PBE0-D3(BJ)": -11.6, "r²SCAN-D4": -9.9, "ωB97M(2)": -14.0, "CCSD(T)": -13.4}, "spread_across_methods_in_powers_of_ten": 4.0, "in_ωB97M-V": {"set_by": "the saddle", "ΔH_kJ_per_mol": 171, "log10_of_the_prefactor_of_exp(−ΔH/RT)_per_s": 2.1}}, "400 °C": {"log10_of_the_rate_per_s": {"ωB97M-V": -11.1, "PBE0-D3(BJ)": -9.5, "r²SCAN-D4": -8.1, "ωB97M(2)": -11.5, "CCSD(T)": -11.0}, "spread_across_methods_in_powers_of_ten": 3.4, "in_ωB97M-V": {"set_by": "the saddle", "ΔH_kJ_per_mol": 172, "log10_of_the_prefactor_of_exp(−ΔH/RT)_per_s": 2.2}}}, "species": [{"species": "Rh(MeCp)(chd)", "name": "(1,3-cyclohexadiene)(methylcyclopentadienyl)rhodium", "formula": "C12H15Rh", "spin": "singlet", "spins_tried": ["singlet", "triplet"], "starts_relaxed": {"by the learned potential": 54, "by DFT, until clearly higher": 5}, "in_PBE0-D3(BJ)": {"bonds_to_the_centre": [{"ligand": "MeCp", "count": 1, "binds": "by 5 of its 5 possible donor atoms", "distances_Å": {"Rh–C": [2.191, 2.192, 2.204, 2.262, 2.265]}, "sum_of_those_bonds'_orders": 1.15, "ligand's_intrinsic_charge_e": -0.37}, {"ligand": "chd", "count": 1, "binds": "by 4 of its 4 possible donor atoms", "distances_Å": {"Rh–C": [2.088, 2.09, 2.12, 2.123]}, "sum_of_those_bonds'_orders": 1.84, "ligand's_intrinsic_charge_e": -0.32}], "angles_degrees": {"MeCp–Rh–chd": [176]}, "centre's_charge_e": {"intrinsic": 0.69, "Bader": 0.47}, "dipole_moment_D": 0.49, "highest_filled_level_eV": -5.53, "orbital_gap_eV": 5.29, "zero_point_energy_kJ_per_mol": 622.9, "entropy_at_298_K_J_per_mol_K": 451, "strongest_harmonic_infrared_bands_[cm⁻¹,km/mol]": [[817, 40], [3024, 126], [3046, 34], [3090, 31], [3142, 37]], "atoms_Å": "Rh 0.000 0.000 0.000; C 0.014 -1.464 1.725; C 0.495 -2.081 0.532; C 1.827 -2.724 0.353; C -0.569 -2.074 -0.418; C -1.674 -1.403 0.180; C -1.320 -1.050 1.511; H 0.586 -1.332 2.631; H 1.796 -3.769 0.675; H 2.136 -2.705 -0.692; H 2.592 -2.218 0.943; H -0.540 -2.509 -1.404; H -2.630 -1.223 -0.288; H -1.953 -0.541 2.221; C 0.129 1.510 -2.599; C 1.567 1.057 -2.340; C 1.769 0.778 -0.871; C 1.255 1.664 0.121; C -0.083 2.084 -0.121; C -0.652 1.539 -1.309; H 0.107 2.501 -3.068; H -0.366 0.831 -3.297; H 1.791 0.150 -2.906; H 2.286 1.814 -2.677; H 2.693 0.265 -0.621; H 1.770 1.901 1.043; H -0.641 2.659 0.608; H -1.726 1.659 -1.422"}}, {"species": "NH3", "name": "ammonia", "formula": "H3N", "smiles": "N", "spin": "singlet"}, {"species": "Rh(NH2)(chd)", "name": "amido(1,3-cyclohexadiene)rhodium", "formula": "C6H10NRh", "spin": "singlet", "spins_tried": ["singlet", "triplet"], "starts_relaxed": {"by the learned potential": 54, "by DFT, until clearly higher": 2}, "in_PBE0-D3(BJ)": {"bonds_to_the_centre": [{"ligand": "NH2", "count": 1, "distances_Å": {"Rh–N": 1.904}, "bond_order": 0.82, "relaxed_force_constant_N_per_m": 325, "ligand's_intrinsic_charge_e": -0.39}, {"ligand": "chd", "count": 1, "binds": "by 4 of its 4 possible donor atoms", "distances_Å": {"Rh–C": [2.062, 2.075, 2.093, 2.106]}, "sum_of_those_bonds'_orders": 2.09, "ligand's_intrinsic_charge_e": -0.15}], "angles_degrees": {"N–Rh–chd": [159]}, "centre's_charge_e": {"intrinsic": 0.54, "Bader": 0.53}, "dipole_moment_D": 0.9, "highest_filled_level_eV": -5.89, "orbital_gap_eV": 4.78, "zero_point_energy_kJ_per_mol": 394.9, "entropy_at_298_K_J_per_mol_K": 377, "strongest_harmonic_infrared_bands_[cm⁻¹,km/mol]": [[404, 53], [578, 22], [610, 72], [673, 36], [3032, 71]], "atoms_Å": "Rh 0.000 0.000 0.000; N -1.752 -0.716 0.210; H -2.108 -0.878 1.144; H -2.470 -0.947 -0.461; C 0.528 1.003 -2.657; C 1.202 -0.374 -2.592; C 1.549 -0.736 -1.169; C 2.073 0.242 -0.279; C 1.427 1.496 -0.327; C 0.362 1.582 -1.273; H 1.111 1.701 -3.269; H -0.453 0.925 -3.129; H 0.539 -1.141 -2.996; H 2.112 -0.399 -3.204; H 1.862 -1.763 -1.006; H 2.764 -0.001 0.518; H 1.613 2.254 0.423; H -0.292 2.445 -1.195"}}, {"species": "MeCpH", "name": "1-methylcyclopentadiene", "formula": "C6H8", "smiles": "CC1=CC=CC1", "spin": "singlet"}], "run_times": ["search over shapes, conformers and spins, with the learned potential OrbMol-v2, 4 runs (4 to 28 atoms): 11 to 341 s each on 4 vCPUs (AMD EPYC).", "PBE0-D3(BJ) relaxations and vibrations, in the DFT code (28 atoms): 587 s on 16 vCPUs (AMD EPYC).", "single points in four functionals, with PBE0's charges and bond orders, in the DFT code, 2 runs (28 to 32 atoms): 186 to 378 s each on 16 vCPUs (AMD EPYC).", "PBE0-D3(BJ) relaxations and vibrations, in the DFT code, 2 runs (4 to 14 atoms): 7 to 38 s each on 4 vCPUs (AMD EPYC).", "single points in four functionals, with PBE0's charges and bond orders, in the DFT code, 2 runs (4 to 14 atoms): 15 to 54 s each on 4 vCPUs (AMD EPYC).", "PBE0-D3(BJ) relaxations and vibrations, in the DFT code (18 atoms): 288 s on 8 vCPUs (AMD EPYC).", "single points in four functionals, with PBE0's charges and bond orders, in the DFT code (18 atoms): 317 s on 8 vCPUs (AMD EPYC).", "PBE0 single points without and with spin–orbit coupling, in the DFT code, 2 runs (18 to 28 atoms): 16 to 51 s each on 8 vCPUs (AMD EPYC).", "CCSD(T) in a triple-zeta basis, and MP2 in a quadruple-zeta one, in the DFT code (28 atoms): 75 s on one H100.", "PBE0 single points without and with spin–orbit coupling, in the DFT code, 2 runs (4 to 14 atoms): 3 to 6 s each on 4 vCPUs (AMD EPYC).", "CCSD(T) in a triple-zeta basis, and MP2 in a quadruple-zeta one, in the DFT code (4 atoms): 3 s on 4 vCPUs (AMD EPYC).", "CCSD(T) in a triple-zeta basis, and MP2 in a quadruple-zeta one, in the DFT code, 2 runs (14 to 18 atoms): 27 to 437 s each on 16 vCPUs (AMD EPYC).", "search for the saddle point, with the learned potential OrbMol-v2 (32 atoms): 1,025 s on 4 vCPUs (AMD EPYC).", "PBE0-D3(BJ) saddle search and vibrations, in the DFT code (32 atoms): 1,377 s on 16 vCPUs (AMD EPYC).", "PBE0 single points without and with spin–orbit coupling, in the DFT code (32 atoms): 28 s on 16 vCPUs (AMD EPYC).", "CCSD(T) in a triple-zeta basis, and MP2 in a quadruple-zeta one, in the DFT code (32 atoms): 115 s on one H200."]}